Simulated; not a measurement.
{"formula": "V2W3Ru", "space_group": "I4_1/amd", "property": "relaxed structure and formation energy", "method": {"name": "r²SCAN", "program": "our DFT code", "known_error": "On alloys and other crystals with few anions or none in our tests, it missed measured formation enthalpies by 0.05 eV per atom and volumes by 1.5% on average. Its competing phases and elements may have used any of our builds. Put on one zero, their energies agreed within 0.13 meV per atom in nine of ten, but about one magnetic run in fifty ended in another state."}, "notes": ["A learned potential took the relaxation's first steps, and DFT finished it. No distortion of lower symmetry was looked for, except any that an order of spins or orbitals brings, so the crystal may be unstable against one.", "The values with spin–orbit coupling rest on a further run, with no atom moved. All the others leave it out. In our tests on six compounds, our DFT code and VASP differed by 0.01 eV per atom on average in the coupling's effect on the formation energy.", "The hull is built from a list of measured and predicted phases of these elements, in the same method. Most of those were relaxed by a learned potential and then loosely by DFT, which in a few left the potential's cell as it was.", "In our tests the cohesive energies of 22 transition metals missed by 0.4 eV per atom on average, and a compound carries its elements' errors in proportion.", "The states at the Fermi level are averaged over about 0.1 eV.", "A label such as W1 counts that element's sites, in the structure's order.", "The formation energy is relative to bcc V, bcc W and hcp Ru.", "Our list of phases has no other structure of this formula, so none was compared."], "values": {"formation_energy_eV_per_atom": -0.099, "energy_above_hull_meV_per_atom": 89, "cohesive_energy_eV_per_atom": 6.69, "band_gap_eV": 0.0, "states_at_fermi_level_per_eV_per_atom": 0.64, "unenhanced_sommerfeld_coefficient_mJ_per_K2_per_mol_of_atoms": 1.5, "density_g_per_cm3": 14.24, "volume_Å3_per_atom": 14.66, "magnetic_order": "none", "formation_energy_with_spin_orbit_eV_per_atom": -0.087, "band_gap_with_spin_orbit_eV": 0.0, "states_at_fermi_level_with_spin_orbit_per_eV_per_atom": 0.62, "dimensions_of_bonding": 3, "is_polar": false, "nearest_neighbours_Å": {"V–V": 2.65, "V–W": 2.65, "W–W": 2.66, "W–Ru": 2.68}, "neighbours": {"V": "2 V at 2.65 Å, 10 W (4 at 2.65 to 2.68 and 6 at 3.08 to 3.13 Å) and 2 Ru at 2.68 Å", "W1": "4 W at 2.68 Å, 6 V (4 at 2.68 and 2 at 3.08 Å) and 4 Ru at 3.08 Å", "W2": "7 V (2 at 2.65, 4 at 3.08 and 1 at 3.13 Å), 4 W (2 at 2.66 and 2 at 2.68 Å) and 3 Ru (2 at 2.68 and 1 at 3.09 Å)", "Ru": "10 W (4 at 2.68, 4 at 3.08 and 2 at 3.09 Å) and 4 V at 2.68 Å"}, "lowest_mixture_of_other_formulas": [{"formula": "V5Ru3", "space_group": "Cmmm", "share_of_atoms": 0.444, "formation_energy_eV_per_atom": -0.367, "structure_is_from": "Alexandria"}, {"formula": "VW7", "space_group": "P4/mmm", "share_of_atoms": 0.444, "formation_energy_eV_per_atom": -0.056, "structure_is_from": "OQMD"}, {"formula": "W", "share_of_atoms": 0.111}], "energy_above_that_mixture_meV_per_atom": 89}, "structure": {"origin_choice": 2, "cell": {"a": 4.351, "c": 18.588}, "sites": [["V", "8e", 0, 0.25, 0.0406], ["W", "4a", 0, 0.75, 0.125], ["W", "8e", 0, 0.25, 0.2089], ["Ru", "4b", 0, 0.25, 0.375]], "relaxed_in": "r²SCAN", "before_relaxation": {"source": "a calculated one from the Alexandria database", "space_group": "I4_1/amd", "origin_choice": 2, "cell": {"a": 4.379, "c": 18.698}, "sites": [["V", "8e", 0, 0.25, 0.0404], ["W", "4a", 0, 0.75, 0.125], ["W", "8e", 0, 0.25, 0.2089], ["Ru", "4b", 0, 0.25, 0.375]]}}, "notes_on_the_results": {"notes": ["No lower state came from starting with parallel or opposed spins."]}, "run_times": {"relaxation_and_ground_state": ["The learned potential PET-OMat, first guess at the structure, which DFT may not use (12 atoms): 9 s on 4 vCPUs (AMD EPYC).", "Our DFT code, r²SCAN single point, 9 runs (12 atoms): from 13 s (243 k-points, light settings) to 49 s (64 k-points, spin-polarised) on 4 vCPUs (Intel Xeon), summing to 4.3 min.", "Our DFT code, r²SCAN single point, 3 runs (spin-polarised, light settings): from 20 s (12 atoms, 243 k-points) to 49 s (24 atoms, 100 k-points) on 16 vCPUs (Intel Xeon), summing to 1.8 min.", "Our DFT code, r²SCAN relaxation (12 atoms, 243 k-points, 6 steps): 14 s on 16 vCPUs (Intel Xeon).", "Our DFT code, r²SCAN single point with band energies (12 atoms, 243 k-points, bands at 127 k-points): 8 s on 16 vCPUs (Intel Xeon).", "Our DFT code, r²SCAN single point with density of states (12 atoms, 147 k-points, 1,176-point k-mesh for the density of states): 11 s on 16 vCPUs (Intel Xeon).", "Our DFT code, r²SCAN+SOC single point with density of states (12 atoms, 147 k-points, 1,176-point k-mesh for the density of states): 27 s on 16 vCPUs (Intel Xeon).", "Together these used 62 vCPU-minutes."]}}